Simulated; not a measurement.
{"formula": "SrAu2P4", "space_group": "Fddd", "property": "lattice thermal conductivity", "of": {"temperature_K": 600}, "method": {"name": "the phonons' Boltzmann equation with three-phonon, four-phonon and isotope scattering, and wave-like tunnelling between branches, on forces from r²SCAN", "program": "The DFT code, phono3py 4.13 and FourPhonon 1.3, with our own scripts for the force constants", "known_error": "In our test of r²SCAN near 300 K on 44 crystals that are bonded in three dimensions, it lay typically 13% above single crystals' measured values and 50% above polycrystals', and one in ten was off by a factor of 2."}, "notes": ["The crystal is taken as perfectly ordered, and any mixing of its elements on one kind of site, as in a solid solution, would usually lower the conductivity, and greatly if their masses differ widely.", "The conductivity is a mean over directions, for the perfect lattice as it is at 0 K, whether or not that survives to this temperature.", "The force constants were fitted to the forces in 100 randomly displaced supercells, with Born charges found by perturbation theory with r²SCAN.", "The strongest bonds set the cubic forces' share, which says little of a loosely held atom.", "The carriers' medians are weighted by the heat that each mode carries, and that of the free path needn't be the product of the other two. These medians follow whichever modes still carry the heat, so more scattering can raise them.", "The carriers' speed along a direction is only its part that way, and the figures that name no direction are of the mean.", "Branches are counted from the lowest at each wavevector.", "The phonons' mesh has 540 wavevectors, and a listed mode's share of the heat is that of all its equivalent wavevectors together. The modes nearest Γ also stand for the longer waves that the mesh misses, so their shares, and those of the lowest frequencies, depend on the mesh. The four-phonon rates are sampled at random, so the lifetime and share of a mode that is scattered mostly that way can be far off.", "Tunnelling between branches is in the conductivity, and is left out of the shares of the heat and of the medians.", "Wavevectors q are in the reciprocal axes of the conventional cell.", "The values leave out spin–orbit coupling."], "caution": "The crystal's structure or ground state is in some doubt; see the notes after the results.", "values": {"conductivity_W_per_m_K": 1.3, "conductivity_by_axis_W_per_m_K": {"a": 1.6, "b": 1.8, "c": 0.4}, "isotopically_pure_conductivity_W_per_m_K": 1.3, "conductivity_in_100_nm_grains_W_per_m_K": 1.2, "conductivity_by_axis_within_one_100_nm_grain_W_per_m_K": {"a": 1.5, "b": 1.7, "c": 0.32}, "frequency_below_which_heat_is_carried_in_100_nm_grains_cm-1": {"50%": 91, "90%": 228}, "percent_of_heat_by_the_lowest_three_branches_in_100_nm_grains": 26, "lattice_thermal_diffusivity_mm2_per_s": 0.7, "isochoric_heat_capacity_MJ_per_m3_K": 1.8, "heat_carriers": {"median_free_path_nm": 3.4, "median_speed_km_per_s": 1.7, "median_lifetime_ps": 2.0, "percent_of_heat_capacity_that_carries_half_the_heat": 6.7}, "heat_carriers_along_the_best_direction": {"median_speed_km_per_s": 1.5, "median_lifetime_ps": 1.9, "percent_of_heat_capacity_that_carries_half_the_heat": 3.6}, "heat_carriers_along_the_worst_direction": {"median_speed_km_per_s": 1.3, "median_lifetime_ps": 9.8, "percent_of_heat_capacity_that_carries_half_the_heat": 0.1}, "frequency_below_which_heat_is_carried_cm-1": {"50%": 78, "90%": 227}, "percent_of_heat_by_frequency_cm-1": {"0 to 25": 18, "25 to 50": 19, "50 to 75": 12, "75 to 100": 6, "100 to 125": 8, "125 to 150": 6, "150 to 175": 5, "175 to 200": 5, "200 to 225": 10, "225 to 250": 7, "over 250": 5}, "percent_of_heat_by_branch": {"1": 11, "2": 11, "3": 8, "4": 4, "5": 3, "6": 2, "7 to 42": 61}, "modes_that_carry_the_most_heat": [{"branch": 3, "at": "q = (0, 0, 1/3)", "equivalent_wavevectors": 2, "frequency_cm-1": 15, "speed_km_per_s": 2.8, "lifetime_ps": 45, "percent_of_heat": 2.4}, {"branch": 1, "at": "q = (0, 1/5, 1/3)", "equivalent_wavevectors": 4, "frequency_cm-1": 14, "speed_km_per_s": 1.9, "lifetime_ps": 19, "percent_of_heat": 1.2}, {"branch": 2, "at": "q = (1/9, 1/5, 1/3)", "equivalent_wavevectors": 8, "frequency_cm-1": 17, "speed_km_per_s": 1.9, "lifetime_ps": 9.9, "percent_of_heat": 1.0}, {"branch": 1, "at": "q = (1/9, 0, 1/3)", "equivalent_wavevectors": 4, "frequency_cm-1": 13, "speed_km_per_s": 1.6, "lifetime_ps": 25, "percent_of_heat": 1.0}, {"branch": 1, "at": "q = (1/9, 1/5, 1/3)", "equivalent_wavevectors": 8, "frequency_cm-1": 12, "speed_km_per_s": 1.6, "lifetime_ps": 12, "percent_of_heat": 0.9}, {"branch": 3, "at": "q = (0, 1/5, 0)", "equivalent_wavevectors": 2, "frequency_cm-1": 24, "speed_km_per_s": 2.9, "lifetime_ps": 9.0, "percent_of_heat": 0.8}, {"branch": 2, "at": "q = (0, 1/5, 0)", "equivalent_wavevectors": 2, "frequency_cm-1": 19, "speed_km_per_s": 2.3, "lifetime_ps": 14, "percent_of_heat": 0.8}, {"branch": 2, "at": "q = (0, 1/5, 1/3)", "equivalent_wavevectors": 4, "frequency_cm-1": 20, "speed_km_per_s": 2.2, "lifetime_ps": 9.9, "percent_of_heat": 0.8}], "heat_capacity_weighted_anharmonic_linewidth_percent_of_frequency": 3.8, "cubic_forces_at_classical_thermal_displacements_percent_of_harmonic": 26, "four_phonon_percent_of_heat_carrying_phonons_scattering": 19, "tunnelling_percent_of_conductivity": 19}, "structure": {"origin_choice": 2, "cell": {"a": 6.182, "b": 9.184, "c": 21.999}, "sites": [["Sr", "8a", 0.125, 0.125, 0.125], ["Au", "16g", 0.125, 0.125, 0.2949], ["P", "32h", 0.0551, 0.014, 0.5476]], "relaxed_in": "r²SCAN", "starting_structure": "a calculated one, made by putting other elements into a structure from the Materials Project or the Crystallography Open Database and relaxing it with the learned potential PET-OMat"}, "ground_state": {"method": "r²SCAN", "program": "dft", "energy_above_hull_meV_per_atom": 22, "magnetic_order": "none"}, "notes_on_the_results": {"notes": ["The conductivity would be 23% higher without four-phonon scattering, and 1% lower in the relaxation-time approximation.", "Our own correction for the longest sound waves, which phono3py's mesh samples poorly, gives 4% of the conductivity.", "The grains' walls are taken to scatter every phonon. The conductivity in grains includes 0.24 W/(m K) of tunnelling, which was calculated again with the walls' scattering added to the modes' widths. The values by axis within one grain include tunnelling.", "Tunnelling isn't calculated again for the mean values without four-phonon scattering and with one isotope of each element, but is held at 0.24 W/(m K).", "By the fitted force constants, the lowest optical mode at Γ is 22 cm⁻¹, moving the atoms mostly along b, with 70% of its kinetic energy on Au and 27% on P; and the lowest mode of the waves that double the cell, at the zone-boundary point q = (0, 0, 1), is 13 cm⁻¹, moving the atoms mostly along b, with 64% of its kinetic energy on Au, 21% on P and 15% on Sr. Under 40 cm⁻¹ the fit can be off by tens of cm⁻¹, and can hide a weak instability. A mode can be low because its atoms are heavy, so these shares needn't show which atom is held most loosely.", "A separate calculation of its harmonic spectrum, by frozen waves, found no imaginary mode at its own wavevectors.", "The remaining notes are on the crystal's structure and ground state.", "In r²SCAN, a gap as narrow as this crystal's is often half the real one, or less."]}, "run_times": {"this_property": ["Drawing of randomly displaced supercells: 1 s on 4 vCPUs (AMD EPYC).", "r²SCAN single point, 104 runs: from 10 s (42 atoms, 16 k-points) to 80 s (70 atoms, 36 k-points) on 16 vCPUs, summing to 57 min.", "r²SCAN DFPT permittivity and Born charges with their ground state (14 atoms, 135 k-points, further k-points of its own for the field's response): 78 s on 16 vCPUs (AMD EPYC).", "phono3py and FourPhonon, phonon Boltzmann transport with three-phonon scattering and randomly sampled four-phonon processes, after a fit of force constants to given forces (14 atoms, 540 three-phonon q-points): 4.5 min on 16 vCPUs (Intel Xeon).", "Together these used 17 vCPU-hours."]}}